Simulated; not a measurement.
{"property": "binding of a point defect to a dislocation", "host": "CdTe", "host_structure": "zinc-blende", "dislocation": "Frank partial of interstitial type", "burgers_vector": "1/3⟨111⟩, 3.79 Å long", "line": "⟨110⟩", "fault_plane": "{111}", "core": "Te core", "form": "a bonding that the learned potential proposed", "defect": "Sb in place of Te", "series": ["Substitutes for Te, and its vacancy, at the Frank partial of interstitial type (Te core) in CdTe, by defect", "Sb in place of Te at the dislocations of CdTe, by dislocation"], "definition": "The defect's energy in the perfect crystal less that at its best place found at the core, each over the same cell without it, so that a positive value means attraction. The defect is defined by the atoms added and removed, and may take any shape. The main value has the Fermi level at the middle of each method's own gap, and on each side the charge that HSE06 makes stable there, among those found. The cores' own bands keep their filling.", "cell": "A periodic cell of 624 atoms, 18.5 Å long along the line, has two straight dislocations of opposite sign, joined by a ribbon of extrinsic stacking fault. Each lies 24 Å from the nearest other, and the cell was strained to cancel its mean stress, except along the line. The two cores are chemically unlike, and can carry opposite charges, which shifts each one's electrostatic potential. One dislocation takes the defect.", "method": "Plane-wave PAW DFT in our DFT code, at 0 K, with no vibrations or spin–orbit coupling. Every run has a cutoff of 330 eV (the middle of its fade, and below the program's default for many elements), with our DFT code's larger frozen core for Cd and Te, and Gaussian smearing of 0.01 eV. r²SCAN relaxed the structures, at its own lattice. The values in HSE06 and a dielectric-dependent r²SCAN hybrid (13.3% exact exchange, which is 1/ε∞ in r²SCAN) are single points on those. Each supercell's energy follows our DFT code's search for lower electronic states, magnetic ones included. The reference is a perfect supercell of 576 atoms with the same length along the line. Forces are under 0.02 eV/Å, at the k-point (¼, ¼, ¼). Charged cells have Kumagai and Oba's correction, with r²SCAN's static permittivity (a mean of 10.7), and the two cells are aligned by the potential at the atoms farthest from the cores. A charge counts only where our own test finds its carriers bound to the defect, and not spread through the cell or along a core. A carrier that only a hybrid's own relaxation would trap is missed.", "search": "At the core the learned potential PET-MAD made 68 relaxations, from unlike sites and from random leaps. At each charge of the main search another learned potential relaxed 48 starts. DFT relaxed 28 structures: the lowest of those and some sites picked for their strain or bonding, and at other charges its own lowest and some with a bond opened. The perfect crystal was searched likewise, with 9 in DFT. At the charge +1 in the perfect crystal, r²SCAN's lowest state is a triplet, but the energy in HSE06 is that of another structure (3 Cd + 1 Te at 2.76–2.91 Å), which in r²SCAN has no net spin and lies 0.14 eV higher.", "known_errors": "This kind of calculation missed its small check against measurements. In Si, r²SCAN binds neutral O 44% and neutral B 90% more strongly than measured, and neutral Au 53% more weakly, though measurements average over sites. A weaker check of sites, mostly against images of nitride alloys, passed with 9 of 10: in eight cases in GaN, AlN and diamond (four from one experiment) r²SCAN puts the solute on the observed side of the core, as its size alone would, and in GaN it picks the dislocation that gathers more Al, but not the one that gathers more Mg. Binding energies in other hosts, and the charge levels, are unchecked. In 15 repeats, a cell with 1.8 times the atoms changed r²SCAN's binding by 0.025 eV (3%) on average, and by up to 0.08 eV (20%) for a charged dopant in GaAs. In 5, a longer line changed it by 0.016 eV (1%) on average. In 29 random cases, two searches from different seeds, one twice as wide and neither with exchanges of atoms, gave main values within 0.05 eV in 25. For a vacancy and an interstitial in SiC they differed by 0.6 and 0.7 eV (19 and 66%). In 6 cases the energy at some charge differed by over 0.1 eV, so the other charges and the levels are less sure. On 67 bindings in 14 semiconductors, r²SCAN in VASP differed by 0.024 eV (2%) on average, and at most by 0.18 eV (43%), for Cu in InP. That leaves out five in which VASP ended in another spin state, and those in which it gave no value. In 58 tests of r²SCAN, PBEsol and RPBE on small cells, these settings gave forces within 0.5% of those at 600 eV with the default cores.", "doubts": ["A charged defect's binding here includes the electrostatic potential of a charged line, which depends on the distance to the other core, and in a real crystal on its screening."], "charge": {"at_the_core": -1, "in_the_perfect_crystal": -1}, "binding_energy_eV": {"r²SCAN": 1.3, "HSE06": 1.32, "dielectric-dependent r²SCAN hybrid": 1.35}, "agreement": "All find attraction. They span 0.05 eV, or 4% of their mean size.", "by_charge": {"+3": {"r²SCAN at the core": "changes the other dislocation's bonds, probably by passing carriers to it", "r²SCAN in the perfect crystal": "leaves holes in a band"}, "+1": {"r²SCAN at the core": "4 Te at 2.85–3.35 Å, 0.0 μB", "r²SCAN in the perfect crystal": "4 Cd at 2.77–2.85 Å, 2.0 μB", "binding_eV": {"r²SCAN": 1.77, "HSE06": 1.88}}, "0": {"r²SCAN at the core": "2 Te + 1 Cd at 2.74–3.13 Å, 1.0 μB", "r²SCAN in the perfect crystal": "4 Cd at 2.77–2.82 Å, 1.0 μB", "binding_eV": {"r²SCAN": 1.57, "HSE06": 1.67}}, "−1": {"r²SCAN at the core": "2 Te + 1 Cd at 2.80–2.85 Å, 0.0 μB", "r²SCAN in the perfect crystal": "4 Cd at 2.73 Å, 0.0 μB", "binding_eV": {"r²SCAN": 1.3, "HSE06": 1.32}}}, "charge_levels": {"about": "Transitions between the charges that count, in eV above the perfect crystal's valence edge, so with no shallow, hydrogen-like ones. HSE06 has only the charges that r²SCAN makes stable, or nearly so, in or near its gap, at the core or in the crystal. The core's are given only within the window in which the clean core stays neutral, as judged by the clean array's bands and by opening or forming a bond to trap two carriers, with like trials of one.", "r²SCAN": {"crystal's_gap": 1.17, "in_the_perfect_crystal": {"0/−1": 0.2}, "window": [0.27, 1.13], "at_the_core": {"0/−1": 0.47}, "binding_eV_with_the_Fermi_level_at_the_window's_ends": [1.5, 1.3]}, "HSE06": {"crystal's_gap": 1.52, "in_the_perfect_crystal": {"+1/0": 0.28, "0/−1": 0.34}, "window": [0.33, 1.44], "at_the_core": {"+1/0": 0.5, "0/−1": 0.69}, "binding_eV_with_the_Fermi_level_at_the_window's_ends": [1.84, 1.32]}}, "by_place": {"about": "r²SCAN's binding at each unlike place that it relaxed, with the charge −1 there and in the perfect crystal.", "columns": ["x from the core's middle (Å)", "y", "the clean site's volume (% over the crystal's)", "nearest atoms", "binding (eV)"], "rows": [[-0.3, 1.2, 20.7, "2 Te + 1 Cd at 2.80–2.85 Å", 1.3], [0.4, 4.0, 1.7, "3 Cd + 1 Te at 2.78–2.83 Å", 0.85], [0.4, 3.7, 20.8, "3 Cd + 1 Te at 2.77–2.81 Å", 0.72], [-0.6, 1.1, 7.3, "3 Cd + 1 Te at 2.77–3.43 Å", 0.33], [-11.1, -10.8, 0.1, "4 Cd at 2.73 Å", 0.0, "between the dislocations"], [1.7, -1.5, 11.9, "3 Cd at 2.68–2.81 Å", -0.1], [-4.9, 0.6, -6.2, "4 Cd at 2.69–2.72 Å", -0.16]]}, "structures_in_r²SCAN": {"about": "Of the main states. Atoms are given in Å from the guest, with z along the line, and at the core y normal to {111}. The crystal's nearest neighbours are 2.84 Å apart. A Löwdin charge depends on its basis, and suits only a comparison of the two places.", "clean_core": {"period_ang": 9.27, "in_9.27_ang_of_line": {"rings_of_3_4_5_or_7_atoms": {"4": 1, "5": 2, "7": 1}, "atoms_without_their_four_usual_neighbours": {"Cd bonded to 3 Te": 1, "Te bonded to 1 Cd and 2 Te": 1, "Te bonded to 2 Cd and 1 Te": 1, "Te bonded to 3 Cd": 3, "Te bonded to 3 Cd and 1 Te": 1}}, "shortest_and_longest_bonds_ang": {"Cd–Te": [2.69, 3.06], "Te–Te": [2.75, 2.81]}, "least_and_greatest_bond_angle_deg": [78, 152]}, "at_the_core": {"ang_from_the_core's_middle": 1.3, "side": "level with its middle", "clean_site's_Voronoi_volume_percent_over_the_crystal's": 20.7, "clean_site's_neighbours": {"Cd": 1, "Te": 2}, "electron's_potential_energy_at_the_clean_site_over_the_far_atoms'_eV": -1.31, "nearest_atoms": "2 Te + 1 Cd at 2.80–2.85 Å", "ang_off_its_site": 0.27, "host_atoms_that_moved_over_0.3_bonds": 0, "Lowdin_charge_e": -0.13, "moment_added_to_the_cell_muB": 0.0, "charge_correction_eV": 0.05, "atoms": ["Sb 0.00 0.00 0.00", "Te -0.50 -0.29 -2.73", "Cd -2.63 0.42 1.01", "Te 0.69 2.70 -0.62", "Te 2.29 -2.97 1.13", "Cd -0.77 -3.08 -2.61", "Te -1.52 -3.83 -0.10", "Cd -0.47 3.76 1.81", "Te 0.60 2.11 3.79", "Cd 3.56 2.57 -0.73", "Cd -3.22 0.30 -3.10", "Te -4.55 -0.57 -0.82", "Cd -0.45 3.41 -3.22", "Te -3.22 3.16 1.52", "Te 2.33 -3.10 -3.00", "Cd 1.39 -3.07 3.66"]}, "in_the_perfect_crystal": {"nearest_atoms": "4 Cd at 2.73 Å", "ang_off_its_site": 0.0, "host_atoms_that_moved_over_0.3_bonds": 0, "Lowdin_charge_e": -1.31, "moment_added_to_the_cell_muB": 0.0, "charge_correction_eV": 0.06, "atoms": ["Sb 0.00 0.00 0.00", "Cd -1.29 0.91 2.23", "Cd -1.29 0.91 -2.23", "Cd 2.57 0.91 0.00", "Cd 0.00 -2.73 0.00", "Te -0.02 0.01 4.64", "Te -0.02 0.01 -4.64", "Te 2.70 3.79 0.00", "Te 4.03 0.01 2.31", "Te 4.03 0.01 -2.31", "Te -2.67 -3.81 0.00", "Te -1.35 3.79 -2.34", "Te -1.35 3.79 2.34", "Te 1.33 -3.81 2.31", "Te 1.33 -3.81 -2.31", "Te -4.02 0.01 -2.34", "Te -4.02 0.01 2.34"]}}, "run_times": ["r²SCAN relaxation of the host alone in the dipole's cell, with a search for lower electronic states, in our DFT code (624 atoms): 90 s on one H100.", "a search of a defect's sites and shapes, with the learned potential PET-MAD, 2 runs (576 to 624 atoms): 136 to 301 s each on 16 vCPUs (AMD EPYC, AMD EPYC 9755).", "r²SCAN relaxation of the defect in the dipole's cell, with a search for lower electronic states, in our DFT code, 28 runs (624 atoms): 86 to 989 s each on one H100.", "relaxations with a learned potential, and not DFT, 8 runs (576 to 624 atoms): 4 to 12 s each on one shared H100.", "r²SCAN relaxation of the host after the guest has left, in the dipole's cell, with a search for lower electronic states, in our DFT code, 2 runs (624 atoms): 112 to 149 s each on one H100.", "HSE06 single point of the defect in the dipole's cell, with a search for lower electronic states, in our DFT code, 3 runs (624 atoms): 217 to 234 s each on one H100.", "HSE06 single point of the host alone in the dipole's cell, with a search for lower electronic states, in our DFT code (624 atoms): 216 s on one H100.", "r²SCAN relaxation of carriers that the clean core traps, in the dipole's cell, with a search for lower electronic states, in our DFT code, 10 runs (624 atoms): 137 to 560 s each on one H100.", "HSE06 single point of carriers that the clean core traps, in the dipole's cell, with a search for lower electronic states, in our DFT code, 3 runs (624 atoms): 194 to 217 s each on one H100.", "dielectric-dependent r²SCAN hybrid single point of the defect in the dipole's cell, with a search for lower electronic states, in our DFT code (624 atoms): 318 s on one H100.", "dielectric-dependent r²SCAN hybrid single point of the host alone in the dipole's cell, with a search for lower electronic states, in our DFT code (624 atoms): 301 s on one H100.", "r²SCAN relaxation of the host alone in the perfect supercell, with a search for lower electronic states, in our DFT code (576 atoms): 61 s on one H100.", "r²SCAN relaxation of the defect in the perfect supercell, with a search for lower electronic states, in our DFT code, 6 runs (576 atoms): 69 to 414 s each on one H200.", "r²SCAN relaxation of the defect in the perfect supercell, with a search for lower electronic states, in our DFT code, 3 runs (576 atoms): 103 to 266 s each on one H100.", "HSE06 single point of the defect in the perfect supercell, with a search for lower electronic states, in our DFT code, 2 runs (576 atoms): 164 to 248 s each on one H100.", "HSE06 single point of the host alone in the perfect supercell, with a search for lower electronic states, in our DFT code (576 atoms): 135 s on one H200.", "HSE06 single point of the defect in the perfect supercell, with a search for lower electronic states, in our DFT code, 2 runs (576 atoms): 138 to 203 s each on one H200.", "dielectric-dependent r²SCAN hybrid single point of the defect in the perfect supercell, with a search for lower electronic states, in our DFT code (576 atoms): 226 s on one H100.", "dielectric-dependent r²SCAN hybrid single point of the host alone in the perfect supercell, with a search for lower electronic states, in our DFT code (576 atoms): 201 s on one H200."]}